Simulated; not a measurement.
{"formula": "Zr2Zn3", "space_group": "Fdd2", "property": "orbital make-up of the electronic states", "method": {"name": "r²SCAN, with Löwdin's projections of the states", "program": "our DFT code", "known_error": "In our tests on 61 crystals, our DFT code and VASP agreed within 0.05 eV on a centre and 1 point on a share nine times in ten, but another choice of orbitals often changes a share by 10 to 60% of itself, and typically moves a centre by 0.1 eV, or by 0.3 for an early metal's d and 0.7 for a metal's p."}, "notes": ["Our DFT code projects the states on free atoms' orbitals, made orthogonal by Löwdin's method, and our own script averages over energy, so counts and shares are approximate.", "A shell's centre is the mean energy of the middle 80% of its filled states, over all its element's atoms, and its marks are the means around their 10% and 90% points. Its count includes its share of the bonds, so a formally empty shell has one too.", "In our tests against measurement (in arXiv:1505.05245 and arXiv:2007.11150), r²SCAN put the d states of Zn and Cd 1.6 to 3.2 eV too high.", "Energies are from the Fermi level, and states are counted down to −17 eV. A shell may have gaps between its marks, so its centre is a mean and needn't be a level. Weight in a distant band can pull a mark far out, and the centre too.", "Densities of states are of both spins, and are converged to about 5%, except beside narrow peaks and in dips. Those at the Fermi level are averaged over about 0.1 eV, so beside a steep edge they take in its tail.", "The rest of the states lies in shells that aren't named, such as most elements' outer s, or in no orbital, as between the atoms. Most metals' empty p shells aren't projected on, so their neighbours' counts and shares take in part of that weight."], "caution": "The crystal's structure or ground state is in some doubt; see the notes after the results.", "structure": {"cell": {"a": 9.342, "b": 13.869, "c": 5.459}, "sites": [["Zr", "16b", 0.0808, 0.1993, 0], ["Zn", "8a", 0, 0, 0.175], ["Zn", "16b", 0.0742, 0.1197, 0.5039]], "relaxed_in": "r²SCAN", "starting_structure": "a calculated one from the Alexandria database"}, "values": {"filled_shells": {"Zr 4d": {"electrons_per_atom": 3.5, "centre_eV": -1.42, "lower_mark_eV": -4.9, "upper_mark_eV": -0.3}, "Zn 3d": {"electrons_per_atom": 9.9, "centre_eV": -7.2, "lower_mark_eV": -7.7, "upper_mark_eV": -6.7}}, "states_at_the_fermi_level_per_eV_per_atom": 0.63, "mean_states_per_eV_per_atom_in_ranges_from_the_fermi_level": {"−1.5 to 0 eV": 0.83, "−0.3 to 0 eV": 0.75, "0 to 0.3 eV": 0.66, "0 to 1.5 eV": 0.53}, "shares_at_the_fermi_level_percent": {"Zr 4d": 75, "Zn 3d": 2, "the rest": 24}, "states_at_the_fermi_level_per_eV_per_atom_of_its_element": {"Zr 4d": 1.18, "Zn 3d": 0.019}}, "ground_state": {"method": "r²SCAN", "program": "our DFT code", "energy_above_hull_meV_per_atom": 63, "magnetic_order": "antiferromagnetic", "kind_of_order_is_decided_in_this_method": false}, "notes_on_the_results": {"notes": ["Within 1.5 eV of the Fermi level the density of states, per eV and atom and averaged over about 0.1 eV, is highest (1.24) at −0.65 eV. It stays above half of that from −1.23 to +0.68 eV. Within 1.5 eV of the Fermi level it is lowest (0.25) at the upper end of that range.", "The remaining notes are on the crystal's structure and ground state.", "Another structure of this formula, one from Alexandria in space group P4/mbm, lies 34 meV per atom below the crystal.", "The magnetic order is undecided, since the lowest states are too close to rank with confidence. DFT often gives a metal weak moments that the real one lacks, so this one's may not be real."]}, "run_times": {"this_property": ["Our DFT code, r²SCAN single point with density of states (10 atoms, 8×8×8 k-mesh, 15×15×15 k-mesh for the density of states, spin-polarised): 7.7 min on 16 vCPUs (Intel Xeon)."]}}